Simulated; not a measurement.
{"formula": "Hg2PCl2", "space_group": "C2/m", "property": "infrared spectrum", "method": {"name": "r²SCAN+rVV10, from the harmonic vibrations at Γ and the Born charges, with the response to a field in r²SCAN", "program": "dft", "known_error": "In our tests of r²SCAN on 200 measured infrared and Raman lines of 41 crystals, half of the frequencies were within 1.6% and nine in ten within 7%, soft ones worst, but no intensity was compared with a measurement."}, "notes": ["By symmetry, the optical modes are 7Ag + 5Bg, seen in Raman spectra alone; and 6Au + 9Bu, seen in infrared spectra alone.", "Only a few kinds of bond are examined in naming a mode's motion, so it may also stretch others.", "The lines are at their harmonic, transverse frequencies. Stability away from Γ wasn't calculated. Intensities are areas, averaged over directions and for a mole of the formula as it's written. A relative one has the largest as 100, and is null where symmetry forbids the line. Brackets give the direction of the field that is absorbed. Only the main shares of the kinetic energy are given.", "The values leave out spin–orbit coupling.", "The remaining notes are on the crystal's structure and ground state.", "The gap in r²SCAN+rVV10 is typically 20 to 30% too narrow, by our tests."], "caution": "Some of these results are doubtful; see the notes after them.", "structure": {"cell": {"a": 8.66, "b": 7.97, "c": 7.685, "beta": 117.33}, "sites": [["Hg", "4e", 0.25, 0.25, 0], ["Hg", "4i", 0.2164, 0, 0.4281], ["P", "4i", 0.141, 0, 0.0858], ["Cl", "4h", 0, 0.2243, 0.5], ["Cl", "4i", 0.3946, 0, 0.7807]], "relaxed_in": "r²SCAN+rVV10", "starting_structure": "a calculated one from the Materials Project"}, "values": {"infrared_active_lines": 15, "strongest_line_cm-1": 75, "its_intensity_km_per_mol": 119, "total_intensity_km_per_mol": 685, "highest_polar_longitudinal_frequency_cm-1": 361, "lines": [{"frequency_cm-1": 29, "symmetry": "Au (∥ b)", "relative_intensity": 0, "raman_active": false, "kinetic_energy": "Hg 99%"}, {"frequency_cm-1": 30, "symmetry": "Bu (⊥ b)", "relative_intensity": 15, "raman_active": false, "kinetic_energy": "Hg 95%"}, {"frequency_cm-1": 34, "symmetry": "Bg", "relative_intensity": null, "raman_active": true, "kinetic_energy": "Cl 60%, Hg 40%"}, {"frequency_cm-1": 37, "symmetry": "Ag", "relative_intensity": null, "raman_active": true, "kinetic_energy": "Hg 98%"}, {"frequency_cm-1": 45, "symmetry": "Bg", "relative_intensity": null, "raman_active": true, "kinetic_energy": "Hg 60%, Cl 40%"}, {"frequency_cm-1": 47, "symmetry": "Bu (⊥ b)", "relative_intensity": 51, "raman_active": false, "kinetic_energy": "Hg 60%, Cl 39%"}, {"frequency_cm-1": 49, "symmetry": "Au (∥ b)", "relative_intensity": 2, "raman_active": false, "kinetic_energy": "Hg 99%"}, {"frequency_cm-1": 58, "symmetry": "Au (∥ b)", "relative_intensity": 29, "raman_active": false, "kinetic_energy": "Hg 81%"}, {"frequency_cm-1": 73, "symmetry": "Au (∥ b)", "relative_intensity": 90, "raman_active": false, "kinetic_energy": "Cl 71%, Hg 26%"}, {"frequency_cm-1": 75, "symmetry": "Bu (⊥ b)", "relative_intensity": 100, "raman_active": false, "kinetic_energy": "Cl 51%, Hg 47%"}, {"frequency_cm-1": 91, "symmetry": "Ag", "relative_intensity": null, "raman_active": true, "kinetic_energy": "Cl 65%, Hg 33%"}, {"frequency_cm-1": 94, "symmetry": "Bg", "relative_intensity": null, "raman_active": true, "kinetic_energy": "Cl 100%"}, {"frequency_cm-1": 97, "symmetry": "Bu (⊥ b)", "relative_intensity": 67, "raman_active": false, "kinetic_energy": "Cl 54%, Hg 41%"}, {"frequency_cm-1": 100, "symmetry": "Ag", "relative_intensity": null, "raman_active": true, "kinetic_energy": "Hg 58%, Cl 40%"}, {"frequency_cm-1": 105, "symmetry": "Bu (⊥ b)", "relative_intensity": 23, "raman_active": false, "kinetic_energy": "Hg 55%, Cl 38%"}, {"frequency_cm-1": 152, "symmetry": "Au (∥ b)", "relative_intensity": 18, "raman_active": false, "kinetic_energy": "Cl 99%"}, {"frequency_cm-1": 168, "symmetry": "Bg", "relative_intensity": null, "raman_active": true, "kinetic_energy": "Cl 100%"}, {"frequency_cm-1": 168, "symmetry": "Bu (⊥ b)", "relative_intensity": 18, "raman_active": false, "kinetic_energy": "Cl 98%"}, {"frequency_cm-1": 189, "symmetry": "Ag", "relative_intensity": null, "raman_active": true, "kinetic_energy": "Cl 99%"}, {"frequency_cm-1": 247, "symmetry": "Bu (⊥ b)", "relative_intensity": 44, "raman_active": false, "kinetic_energy": "P 61%, Cl 31%"}, {"frequency_cm-1": 262, "symmetry": "Bu (⊥ b)", "relative_intensity": 72, "raman_active": false, "kinetic_energy": "Cl 57%, P 22%, Hg 21%"}, {"frequency_cm-1": 308, "symmetry": "Ag", "relative_intensity": null, "raman_active": true, "kinetic_energy": "Cl 88%"}, {"frequency_cm-1": 357, "symmetry": "Au (∥ b)", "relative_intensity": 32, "raman_active": false, "kinetic_energy": "P 85%"}, {"frequency_cm-1": 359, "symmetry": "Bu (⊥ b)", "relative_intensity": 16, "raman_active": false, "kinetic_energy": "P 88%"}, {"frequency_cm-1": 376, "symmetry": "Bg", "relative_intensity": null, "raman_active": true, "kinetic_energy": "P 100%"}, {"frequency_cm-1": 382, "symmetry": "Ag", "relative_intensity": null, "raman_active": true, "kinetic_energy": "P 89%"}, {"frequency_cm-1": 477, "symmetry": "Ag", "relative_intensity": null, "raman_active": true, "kinetic_energy": "P 100%", "motion": "stretches P–P"}]}, "ground_state": {"method": "r²SCAN+rVV10", "program": "dft", "energy_above_hull_meV_per_atom": 0, "magnetic_order": "none"}, "notes_on_the_results": {"notes": ["The second strongest line, at 73 cm⁻¹, is 90% as strong as the strongest, so a small error could make them change places.", "The Born charges, as means over directions and each element's atoms, are 1.95 for Hg, −0.39 for P and −1.75 for Cl. A line's dipole needn't follow from the mean Born charges, since their principal values run from 1.11 to 2.62 for Hg, from −0.94 to 0.21 for P and from −2.22 to −1.25 for Cl."]}, "run_times": {"this_property": ["r²SCAN+rVV10 finite-difference Γ-point phonons with their ground state (10 atoms, 64 k-points): 50 s on 16 vCPUs (AMD EPYC).", "r²SCAN DFPT permittivity and Born charges with their ground state (10 atoms, 64 k-points, further k-points of its own for the field's response): 41 s on 16 vCPUs (AMD EPYC).", "Together these used 24 vCPU-minutes."]}}